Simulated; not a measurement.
{"formula": "Rb3CuPd2F9", "space_group": "C2/m", "property": "band gap", "method": {"name": "HSE06, without phonons or spin–orbit coupling", "program": "dft", "known_error": "In our tests on 44 magnetic insulators of 3d metals, HSE06 missed the measured gap, mostly an edge of absorption, by 0.7 eV on average, and was usually too wide."}, "notes": ["Whether the gap is direct is judged in the zone of the magnetic cell, which is twice as large as the crystal's primitive cell and folds its bands.", "Excitations within a partly filled d shell can absorb light far below this gap.", "The remaining notes are on the crystal's structure and ground state.", "r²SCAN can choose the wrong magnetic order, or give one to a crystal that really has none."], "caution": "The crystal's structure or ground state is in some doubt; see the notes after the results.", "values": {"band_gap_eV": 3.13, "gap_type": "direct", "least_direct_gap_eV": 3.13}, "structure": {"cell": {"a": 10.523, "b": 5.896, "c": 7.344, "beta": 92.24}, "sites": [["Rb", "2a", 0, 0, 0], ["Rb", "4i", 0.3313, 0, 0.667], ["Cu", "2c", 0, 0, 0.5], ["Pd", "4i", 0.3367, 0, 0.1748], ["F", "2b", 0, 0.5, 0], ["F", "4e", 0.25, 0.25, 0], ["F", "4i", 0.1732, 0, 0.3354], ["F", "8j", 0.0748, 0.2329, 0.6553]], "relaxed_in": "r²SCAN", "starting_structure": "a calculated one from the Alexandria database"}, "ground_state": {"method": "r²SCAN", "program": "dft", "energy_above_hull_meV_per_atom": 12, "band_gap_eV": 0.97, "magnetic_order": "antiferromagnetic"}, "notes_on_the_results": {"notes": ["The remaining notes are on the crystal's structure and ground state.", "The crystal's relaxation began in space group P-3m1 with 15 atoms in the primitive cell, and didn't keep that symmetry.", "The pattern of the opposed spins is in doubt, since the order that was lowest in rougher runs seems to lack a change of structure by which the ground state gained."]}, "run_times": {"this_property": ["HSE06 single point with band energies (30 atoms, 18 k-points, bands at 7 k-points, spin-polarised): 59 s on 16 vCPUs (Intel Xeon)."]}}